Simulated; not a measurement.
{"formula": "C22H30N12O8Zn", "space_group": "P-1", "property": "effective masses", "method": {"name": "r²SCAN+rVV10 without spin–orbit coupling or phonons, as the bare bands' conductivity masses, averaged over each edge's carriers at 300 K", "program": "The DFT code and BoltzTraP2 26.3.1"}, "notes": ["A carrier's mass is the harmonic mean over directions.", "The distance to the next band is the least at one k-point, among the states within 0.1 eV of the edge.", "A density-of-states mass gives the effective density of states at 300 K, and can lie under the conductivity mass where a band isn't parabolic.", "Values are capped at 50 mₑ. A heavier mass is only rough, and the interpolation's noise can make it far too light.", "Coordinates of k are in the reciprocal axes of the conventional cell.", "The remaining notes are on the crystal's structure and ground state.", "In a crystal of molecules, the gap in r²SCAN+rVV10 was typically 35 to 45% narrower than by G₀W₀ in our tests."], "structure": {"cell": {"a": 8.295, "b": 8.636, "c": 9.464, "alpha": 79.82, "beta": 83.15, "gamma": 75.68}, "sites": [["Zn", "1a", 0, 0, 0], ["C", "2i", 0.0864, 0.3515, 0.6298], ["C", "2i", 0.1247, 0.6551, 0.9484], ["C", "2i", 0.2011, 0.2056, 0.4246], ["C", "2i", 0.2137, 0.4955, 0.9642], ["C", "2i", 0.2551, 0.7093, 0.1294], ["C", "2i", 0.3131, 0.7384, 0.4992], ["C", "2i", 0.3266, 0.4424, 0.0691], ["C", "2i", 0.3529, 0.1377, 0.3475], ["C", "2i", 0.3824, 0.307, 0.564], ["C", "2i", 0.3473, 0.5509, 0.1539], ["C", "2i", 0.4947, 0.843, 0.6228], ["O", "2i", 0.0328, 1.0008, 0.7677], ["O", "2i", 0.0601, 0.1965, 0.403], ["O", "2i", 0.2126, 0.0956, -0.0049], ["O", "2i", 0.3892, 0.3809, 0.661], ["N", "2i", 0.1447, 0.7608, 0.029], ["N", "2i", 0.2279, 0.2872, 0.5321], ["N", "2i", 0.3753, 0.9183, 0.7112], ["N", "2i", 0.3825, 0.0491, 0.2384], ["N", "2i", 0.4555, 0.9825, 0.7946], ["N", "2i", 0.4776, 0.7585, 0.5192], ["H", "2i", 0.0174, 0.0613, 0.2844], ["H", "2i", 0.0243, 0.6719, 0.4045], ["H", "2i", 0.0738, 0.4806, 0.627], ["H", "2i", 0.0338, 0.7011, 0.8689], ["H", "2i", 0.1062, 0.289, 0.739], ["H", "2i", 0.1543, 0.968, 0.7404], ["H", "2i", 0.1966, 0.4148, 0.8951], ["H", "2i", 0.2342, 0.8533, 0.4541], ["H", "2i", 0.2634, 0.0729, 0.088], ["H", "2i", 0.3081, 0.0614, 0.9246], ["H", "2i", 0.2555, 0.6941, 0.6029], ["H", "2i", 0.2697, 0.7991, 0.1906], ["H", "2i", 0.3287, 0.6507, 0.4266], ["H", "2i", 0.4, 0.3189, 0.0819], ["H", "2i", 0.4379, 0.5174, 0.2338]], "relaxed_in": "r²SCAN+rVV10", "starting_structure": "a measured one from the Crystallography Open Database"}, "values": {"electron_mass_mₑ": 11, "electron_masses_by_direction_mₑ": {"at 24° from the normal to the bc plane": 5.7, "at 6° from [011]": 12, "at 11° from [11−1]": 48}, "electron_density_of_states_mass_mₑ": 9.4, "effective_density_of_conduction_states_at_300_K_per_cm3": 7.3e+20, "conduction_bottom_at": "Γ", "distance_to_the_next_conduction_band_eV": 0.0, "hole_mass_mₑ": 17, "hole_masses_by_direction_mₑ": {"at 8° from a": 7.9, "at 12° from the normal to the ac plane": 25, "normal to the ab plane": "over 50"}, "hole_density_of_states_mass_mₑ": 10, "effective_density_of_valence_states_at_300_K_per_cm3": 8.5e+20, "valence_top_at": "zone-boundary point k = (0, 0, 0.5)", "distance_to_the_next_valence_band_eV": 0.02}, "ground_state": {"method": "r²SCAN+rVV10", "program": "dft", "energy_above_hull_meV_per_atom": 187, "magnetic_order": "none"}, "notes_on_the_results": {"notes": ["The valence band comes within 0.02 eV of its top at Γ too.", "Holes, whose edge lies at the zone-boundary point k = (0, 0, 0.5): 7.86 mₑ at 8° from a, 24.8 at 12° from the normal to the ac plane and 160 normal to the ab plane, with a harmonic mean of 17.3. Their band comes within 0.02 eV of that edge at Γ, where the gap counts as direct. Their density-of-states mass, with all bands and valleys, is 10.5 mₑ. At the edge's own wavevector, the next band lies 0.11 eV lower. Among the states within 0.1 eV of the edge, that vertical distance falls to about 0.02 eV.", "The remaining notes are on the crystal's structure and ground state.", "Its volume ends 6% smaller than in the measured structure from which it began. The calculation leaves out thermal and zero-point expansion."], "on_the_method": {"known_error": "We have no test on crystals of molecules or on bands as narrow as its electrons' and holes', whose masses depend strongly on the functional, and whose real carriers often hop as small polarons."}}, "run_times": {"this_property": ["r²SCAN+rVV10 single point with band energies, 5 runs (73 atoms, 18 k-points): from 18 s (bands at 7 k-points) to 2.3 min (bands at 320 k-points) on 16 vCPUs (Intel Xeon), summing to 6.7 min.", "BoltzTraP2, band interpolation and Boltzmann transport (73 atoms, 7 bands, 296 irreducible k-points): 4 s on 4 vCPUs (Intel Xeon).", "Together these used 1.8 vCPU-hours."]}}